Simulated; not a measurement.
{"formula": "Ru2Ge3", "space_group": "P-4c2", "property": "point defect", "of": {"defect": "Ge vacancy", "site": ["Ge", "8j", 0.1517, 0.2823, 0.9143]}, "method": {"name": "r²SCAN supercell at one k-point, searched from several starting structures in PBEsol, corrected for its size, and set against HSE06's band edges", "program": "VASP 6.6.1, with our DFT code for the band edges and the permittivity, and pydefect 0.10.1 for the correction", "known_error": "This sort of defect wasn't checked systematically, but donors' levels deeper than 0.1 eV were 0.4 eV from measured ones on average, and anion vacancies' 0.6 eV; formation energies were 0.5 eV off for Schottky and Frenkel pairs, nearly all in halides, and a like calculation of neutral oxygen vacancies was 0.8 eV off."}, "notes": ["The remaining notes are on the crystal's structure and ground state.", "A real form can lie above another if it is made at high pressure or temperature. DFT can also misrank two forms, as r²SCAN puts rutile above anatase, and hcp Co above bcc.", "In an intermetallic compound, boride, carbide or silicide of a transition metal, the gap in r²SCAN can be too wide as well as too narrow."], "caution": "Some of these results are doubtful; see the notes after them.", "values": {"stable_charges": null, "transition_levels": null, "formation_energy_with_fermi_level_at_valence_band_top_eV": null, "formation_energy_with_fermi_level_in_mid_gap_eV": null}, "structure": {"cell": {"a": 5.736, "c": 9.278}, "sites": [["Ru", "2a", 0, 0, 0.25], ["Ru", "2d", 0.5, 0.5, 0], ["Ru", "4i", 0, 0.5, 0.1233], ["Ge", "4e", 0.3265, 0.3265, 0.25], ["Ge", "8j", 0.1517, 0.2823, 0.9143]], "relaxed_in": "r²SCAN", "starting_structure": "a calculated one from the Materials Project"}, "ground_state": {"method": "r²SCAN", "program": "our DFT code", "energy_above_hull_meV_per_atom": 6, "magnetic_order": "none"}, "notes_on_the_results": {"notes": ["Charges from +2 to −4 were calculated, in a supercell of 80 atoms whose images lie 11.5 Å apart. There, at one mean-value k-point, away from Γ, VASP relaxed 17 defect structures with PBEsol, and then, with r²SCAN, the best at each charge that the defect held. A relaxation stops, often at its first step in the second functional, once it is predicted to gain under 4 meV more in the first or 8 meV in the second, and that gain is counted. One that runs out of steps may have up to 50 meV left. The size correction (after Kumagai and Oba) uses a static permittivity taken as 68 to over 200 by axis. In our DFT code's perturbation theory with r²SCAN a polar vibration is too near zero in frequency to fix the permittivity, and that vibration is taken as real and very soft. That functional gives this crystal a direct gap of only 0.46 eV, so the permittivity is a rough one, from a coarse k-mesh that avoids the points of high symmetry. Of two sites it is on the one that is lowest at a charge of 0, by 0.12 eV in PBEsol. Its other charges were started only there, and on another site its levels may differ.", "The band edges are HSE06's, by our DFT code, 0.8 eV apart. Aligned by the mean electrostatic potential, HSE06's valence-band top lies 0.10 eV below r²SCAN's, and its conduction-band bottom 0.21 eV above r²SCAN's, whose gap is 0.47 eV with the supercell's settings. Unless it is said below, a deep level stays put while those edges move, so its depth changes by that edge's shift.", "The defect's levels aren't settled, since at a charge of −4 the whole cell rearranged. Started from the same rearrangement, the perfect supercell gains nothing that matters in PBEsol, so the rearrangement is the defect's own, and reaches too far for this cell.", "The study goes on without counting those runs of the defect, so none of the numbers below is settled. That leaves no calculated state at a charge of −4, though one there may be stable. It may lie far lower, so any formation energy below may be far too high, and any charge beyond those that were calculated is a guess. As the Fermi level rises through the gap, the defect's charge goes from 0 to −1, then −2, then −3. (0/−1) isn't settled: at a charge of 0, a further hole may well be held like the one before it, but this method can't show by how much. (−1/−2) isn't settled: at a charge of −1, a further hole may well be held like the one before it, but this method can't show by how much. (−2/−3) isn't settled: at a charge of −2, a further hole may well be held like the one before it, but this method can't show by how much. It isn't known whether the defect can turn positive.", "At a charge of −3, with one unpaired electron and 53% of the atoms' spin on one Ru, its 4 nearest Ru (at first 2.39 to 2.60 Å away) move by up to 0.2 Å outwards and 0.2 Å inwards, and its nearest Ge (at first 2.89 Å away) moves about 0.15 Å inwards.", "Formation energy, not settled: 0.87 eV with the Fermi level in mid-gap (2.03 eV or less at the valence-band top and −0.30 eV at the conduction-band bottom), under the conditions of growth that favour the defect most, with a chemical potential, counted from the element at 0 K, of −0.53 eV for Ge, in equilibrium with elemental Ru. Under the conditions that favour it least, it costs 0.53 eV more. Where the energy is below zero, the defect would form until it had moved the Fermi level.", "At a charge of −4 at least one starting structure didn't settle, or rearranged the whole cell, and is left out.", "These further numbers aren't settled. A state at a charge of −1 isn't counted, since a carrier might trap itself more deeply. A state at a charge of −4 isn't counted, since the whole cell rearranged. If they are counted, then by r²SCAN's own states, at 0, −1, −2, −3 and −4, (−1/−2) lies 0.43 eV inside the valence band, (−2/−3) lies 0.32 eV inside the valence band, (0/−1) lies 0.18 eV inside the valence band and the charge is −4 throughout the gap. A carrier in a wide orbital is counted from its band edge there, and moves with it from r²SCAN to HSE06. The energy of so spread a hole depends on the cell. At its one k-point, the perfect crystal's highest filled level lies 0.61 eV below the valence-band top. The formation energy in mid-gap is then 0.38 eV, under the conditions of growth that favour the defect most.", "The remaining notes are on the crystal's structure and ground state.", "The crystal lies 6 meV per atom above another structure of this formula, one from the Materials Project in space group Pbcn."]}, "run_times": {"this_property": ["Our DFT code, r²SCAN single point (20 atoms, 36 k-points): 16 s on 4 vCPUs (AMD EPYC).", "Our DFT code, HSE06 single point with band energies (20 atoms, 75 k-points, bands at 2 k-points): 2.6 min on 16 vCPUs (AMD EPYC).", "Our DFT code, r²SCAN single point with band energies (20 atoms, 64 k-points, bands at 4 k-points): 18 s on 4 vCPUs (AMD EPYC).", "Our DFT code, r²SCAN DFPT permittivity and Born charges with their ground state (20 atoms, 32 k-points): 3.5 min on 16 vCPUs (AMD EPYC).", "Our DFT code, r²SCAN DFPT Γ-point phonons with their ground state (20 atoms, 32 k-points): 25 min on 16 vCPUs (AMD EPYC).", "pydefect, finite-size charge corrections, 18 runs: 2 to 3 s each on 4 vCPUs, summing to 40 s.", "Its runs, timed or not, include those on the perfect crystal, and any on an element, but not those behind its hull of competing phases."]}}